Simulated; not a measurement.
{"formula": "SrLaCu4", "space_group": "Pmmm", "property": "electric field gradients and quadrupole couplings", "method": {"name": "r²SCAN", "program": "dft", "known_error": "In our tests on 74 crystals, 83 quadrupole couplings of various elements lay typically 10% from the measured ones, and within 25% four times in five, though small ones can be far off."}, "notes": ["The gradients are for atoms at rest. Vzz is the tensor's principal value of largest size. A coupling is the size of eQVzz/h, for the isotope's tabulated quadrupole moment Q (Stone, IAEA, INDC(NDS)-0833, 2021). A site's number counts its element's sites in the structure's order."], "caution": "Some of these results are doubtful; see the notes after them.", "structure": {"cell": {"a": 4.047, "b": 4.28, "c": 7.378}, "sites": [["Sr", "1a", 0, 0, 0], ["La", "1g", 0, 0.5, 0.5], ["Cu", "2s", 0.5, 0, 0.3352], ["Cu", "2t", 0.5, 0.5, 0.17]], "relaxed_in": "r²SCAN", "starting_structure": "a calculated one from the Alexandria database"}, "values": {"sites": {"Sr": {"Vzz_1e21_V_per_m2": -1.28, "asymmetry": 0.2, "isotope": "87Sr", "quadrupole_coupling_size_MHz": 9.46, "highest_NQR_line_MHz": 1.57}, "La": {"Vzz_1e21_V_per_m2": -4.5, "asymmetry": 0.03, "isotope": "139La", "quadrupole_coupling_size_MHz": 22.4, "highest_NQR_line_MHz": 4.81}, "Cu1": {"Vzz_1e21_V_per_m2": 5.0, "asymmetry": 0.03, "Vzz_axis": "along a", "isotope": "63Cu", "quadrupole_coupling_size_MHz": 26.6, "highest_NQR_line_MHz": 13.3}, "Cu2": {"Vzz_1e21_V_per_m2": 4.42, "asymmetry": 0.16, "Vzz_axis": "along a", "isotope": "63Cu", "quadrupole_coupling_size_MHz": 23.5, "highest_NQR_line_MHz": 11.8}}}, "ground_state": {"method": "r²SCAN", "program": "dft", "energy_above_hull_meV_per_atom": 39, "magnetic_order": "none"}, "notes_on_the_results": {"notes": ["By Löwdin's projections, Cu1's d orbitals hold 9.76 electrons, and dxy + dx²−y² − (dxz + dyz)/2 − dz² is 0.00, with z along the axis of Vzz; Cu2's d orbitals hold 9.77 electrons, and dxy + dx²−y² − (dxz + dyz)/2 − dz² is −0.01, with z along the axis of Vzz. These counts move charge from anions to cations, so they compare only between sites with like neighbours, and to about 0.03 electron. A positive imbalance makes Vzz more positive, but uneven p orbitals, which aren't counted, often outweigh it.", "At Sr and La, a coarser mesh of k-points may change the gradient by up to a quarter, or by 0.04 × 10²¹ V/m² where it is small."]}, "run_times": {"this_property": ["r²SCAN single point with electric field gradients (6 atoms, 3,120 k-points): 25 s on 16 vCPUs (AMD EPYC).", "r²SCAN single point with electric field gradients (6 atoms, 1,452 k-points): 44 s on 4 vCPUs (AMD EPYC).", "r²SCAN single point (6 atoms, 720 k-points): 35 s on 4 vCPUs (AMD EPYC).", "Together these used 12 vCPU-minutes."]}}